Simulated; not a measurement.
{"material": "amorphous Zr₇₉Nb₂₁ oxide", "family": "amorphous high-κ oxides", "design": {"base": "Zr", "second": "Nb", "second_percent": 21, "third": null, "third_percent": 0, "fourth": null, "fourth_percent": 0, "nitrogen": 0}, "nominal_atomic_percent": {"Nb": 6.76, "O": 67.79, "Zr": 25.44}, "method": "One cell of this glass, which learned potentials quenched from the melt and DFT then relaxed. One cell's values scatter about the glass's. Springs kept the hot anions from pairing. So fast a quench leaves more disorder than a real glass has, and the composition may really crystallise or unmix. VASP then calculated the cells in r²SCAN+rVV10 at one k-point, without spin. A cell counts as relaxed if no force is over 0.15 eV/Å. A learned potential proposes how the ions follow a strain or a field, and directions in which it slides are pinned. That can leave one cell's modulus a fifth too high. The moduli are Voigt's averages, an upper bound. Neighbours are counted within 1.32 times the cation's usual distance to its three nearest anions, and their means are over the cations. The mean bond length averages each kind of bond's median. The formation energy is from the elements' crystals and molecules, whose runs had their own cutoff and k-meshes, with no correction. The electrons' responses are plain r²SCAN's. The spectrum is of independent electrons on a finer mesh, with the empty bands raised by HSE06's shift. Tauc's line is fitted where α is 30,000 to 200,000 per cm, and no gap is given where it ends well below the cells' lowest transitions. The index is at 633 nm, from ε∞ in a finite field, with that spectrum's dispersion.", "check_against_measurements": {"summary": "Against measurements on dense films and bulk glasses of oxides and oxynitrides, this method's mean error, and its root-mean-square error in a change, were: density 1% low and 5% (45 cases); Young's modulus 18% low and 21% (29 cases); index 1% high and 3% (34 cases); dielectric constant κ 3% low and 37% (76 cases); Tauc gap 13% low and 23% (31 cases, and 1 with no value). Over amorphous materials of all sorts, they were 1% high and 2% for 50 bond lengths, and 1% high and 13% for 53 coordination numbers. No formation energy or thermal conductivity was compared.", "properties": {"density": {"bar": "met", "least_change_taken_as_resolved": "12%"}, "Young's modulus": {"bar": "missed, with an error in a change of 21% (23% among films), against a bar of 11% and 64% for predicting no change", "least_change_taken_as_resolved": "26%"}, "refractive index": {"bar": "missed, with an error in a change of 4.1% among films, against a bar of 3.5% and 19% for predicting no change", "least_change_taken_as_resolved": "7%"}, "dielectric constant κ": {"bar": "missed, with an error in a change of 37% (45% among films), against a bar of 15% and 90% for predicting no change", "least_change_taken_as_resolved": "57%"}, "Tauc gap": {"bar": "missed, with an error in a change of 23%, against a bar of 9% and 39% for predicting no change", "least_change_taken_as_resolved": "26%"}, "mean bond length": {"bar": "missed, with an error in a change of 2.7% among films, against a bar of 2% and 22% for predicting no change", "least_change_taken_as_resolved": "4%"}, "mean coordination number": {"bar": "missed, with an error in a change of 13% (15% among films), against a bar of 10% and 69% for predicting no change", "least_change_taken_as_resolved": "17%"}}}, "known_limit": "In the comparison with measurements, five of nine films with much La or Zr had a calculated κ of 1.6 to 1.8 times the measured one, though two of LaLuO₃ had a third too little. So a rise in κ that comes from adding either may not be real.", "atoms_in_the_cell": {"Nb": 6, "O": 65, "Zr": 25}, "density_g_per_cm3": 5.19, "youngs_modulus_gpa": 107.87, "mean_coordination": 6.29, "mean_bond_length_angstrom": 2.094, "formation_energy_ev_per_atom": -3.474, "static_dielectric_constant": 21.307, "refractive_index": 2.168, "tauc_gap_ev": 4.545, "bulk_modulus_gpa": 97.226, "shear_modulus_gpa": 41.012, "electronic_dielectric_constant": 4.521, "hse06_gap_between_levels_at_gamma_ev": 4.394, "failures": [], "structure_from_the_learned_potential": {"cubic_cell_side_angstrom": 10.759, "positions_angstrom": {"Nb": [[8.549, 0.691, 7.196], [8.173, 8.035, 1.13], [4.805, 4.327, 10.006], [10.062, 6.156, 8.635], [5.758, 4.024, 2.406], [10.751, 9.348, 4.666]], "O": [[9.591, 10.369, 5.576], [10.158, 0.032, 8.169], [0.512, 7.487, 2.596], [6.867, 7.603, 4.583], [7.811, 10.105, 8.606], [1.419, 9.87, 9.94], [6.325, 7.92, 1.327], [2.976, 0.848, 3.723], [8.107, 10.163, 0.382], [8.105, 2.022, 0.617], [3.114, 3.382, 3.256], [4.319, 7.98, 3.514], [5.374, 0.517, 0.608], [7.624, 3.836, 2.781], [6.689, 5.39, 5.731], [8.55, 6.42, 7.504], [10.508, 0.263, 0.51], [5.44, 2.269, 3.079], [1.767, 2.186, 1.272], [1.602, 1.076, 7.886], [1.974, 9.025, 3.437], [0.772, 6.229, 10.078], [5.409, 0.543, 8.717], [1.526, 9.658, 5.84], [9.162, 5.183, 9.998], [7.268, 2.652, 5.815], [6.491, 4.665, 0.634], [4.353, 5.193, 6.557], [8.174, 9.233, 2.669], [8.145, 7.788, 9.933], [4.795, 6.325, 10.154], [5.167, 5.355, 3.486], [8.701, 6.342, 1.675], [10.506, 8.121, 8.411], [5.298, 8.795, 9.415], [4.489, 3.351, 0.92], [4.716, 2.783, 5.779], [7.812, 1.178, 3.695], [1.037, 3.593, 4.833], [10.111, 2.119, 3.028], [9.992, 7.723, 5.045], [10.266, 4.232, 1.597], [1.729, 5.321, 2.049], [6.961, 10.732, 6.294], [3.193, 1.381, 9.859], [4.268, 8.556, 5.987], [2.898, 10.493, 1.235], [10.56, 10.206, 2.924], [5.334, 10.431, 3.754], [6.147, 7.621, 7.228], [10.192, 8.342, 0.553], [4.91, 3.047, 8.577], [2.878, 6.077, 4.699], [2.547, 7.798, 0.872], [0.18, 2.802, 9.298], [3.023, 4.661, 9.716], [4.407, 0.358, 6.131], [2.521, 3.207, 7.021], [6.358, 5.012, 8.723], [9.753, 2.13, 6.318], [0.194, 5.008, 7.553], [7.861, 1.897, 8.451], [3.426, 10.098, 8.153], [9.218, 4.838, 4.777], [2.445, 7.702, 8.275]], "Zr": [[9.577, 9.537, 9.65], [8.433, 4.008, 0.794], [3.659, 1.564, 2.009], [5.414, 9.585, 7.397], [1.097, 9.402, 1.435], [5.942, 1.318, 4.903], [8.923, 2.897, 4.497], [4.991, 6.699, 5.373], [8.416, 6.453, 5.491], [3.421, 9.861, 4.579], [8.951, 0.555, 2.137], [1.088, 3.402, 2.767], [1.489, 9.451, 7.916], [6.178, 8.767, 3.171], [2.752, 6.71, 9.887], [4.001, 10.267, 10.226], [3.025, 4.054, 5.197], [6.98, 0.75, 10.035], [2.51, 7.003, 2.953], [0.017, 6.164, 1.183], [3.63, 1.544, 7.738], [1.163, 1.348, 10.164], [6.442, 7.038, 9.067], [0.572, 2.927, 7.357], [6.005, 3.974, 6.932]]}}, "structure_relaxed_by_dft": {"cubic_cell_side_angstrom": 10.746, "positions_angstrom": {"Nb": [[8.617, 0.565, 7.1], [8.165, 8.065, 1.124], [4.796, 4.34, 10.005], [10.013, 6.088, 8.649], [5.727, 4.061, 2.432], [0.018, 9.224, 4.577]], "O": [[9.634, 10.372, 5.428], [10.219, 10.634, 8.036], [0.394, 7.398, 2.992], [6.847, 7.592, 4.584], [7.879, 10.075, 8.572], [1.37, 9.877, 9.905], [6.322, 7.883, 1.306], [2.954, 0.869, 3.702], [8.134, 10.153, 0.367], [8.111, 2.062, 0.576], [3.123, 3.394, 3.252], [4.265, 7.988, 3.516], [5.451, 0.575, 0.546], [7.583, 3.875, 2.809], [6.662, 5.373, 5.742], [8.467, 6.431, 7.568], [10.506, 0.32, 0.466], [5.43, 2.286, 3.081], [1.779, 2.172, 1.26], [1.607, 1.065, 7.832], [1.962, 9.083, 3.368], [0.672, 6.122, 10.117], [5.448, 0.556, 8.646], [1.528, 9.568, 5.792], [9.005, 5.074, 9.892], [7.244, 2.675, 5.756], [6.454, 4.704, 0.666], [4.356, 5.161, 6.593], [8.135, 9.237, 2.677], [8.197, 7.788, 9.922], [4.737, 6.344, 10.118], [5.108, 5.389, 3.529], [8.704, 6.354, 1.644], [10.52, 8.047, 8.455], [5.381, 8.818, 9.403], [4.48, 3.371, 0.942], [4.708, 2.76, 5.795], [7.794, 1.194, 3.665], [1.048, 3.544, 4.843], [10.09, 2.151, 2.985], [9.931, 7.748, 5.287], [10.282, 4.304, 1.59], [1.755, 5.341, 2.119], [6.979, 10.652, 6.235], [3.208, 1.396, 9.816], [4.251, 8.549, 5.978], [2.99, 10.456, 1.188], [10.533, 10.19, 2.855], [5.317, 10.418, 3.703], [6.126, 7.594, 7.217], [10.225, 8.349, 0.655], [4.917, 3.037, 8.595], [2.848, 6.085, 4.806], [2.248, 7.694, 0.943], [0.148, 2.783, 9.213], [2.99, 4.62, 9.729], [4.408, 0.349, 6.089], [2.533, 3.227, 7.035], [6.327, 5.01, 8.736], [9.733, 2.091, 6.263], [0.129, 4.979, 7.5], [7.912, 1.843, 8.312], [3.441, 10.08, 8.135], [9.211, 4.85, 4.805], [2.44, 7.667, 8.321]], "Zr": [[9.64, 9.492, 9.639], [8.437, 4.06, 0.805], [3.68, 1.581, 2.001], [5.424, 9.567, 7.356], [1.137, 9.513, 1.395], [5.956, 1.308, 4.868], [8.899, 2.923, 4.481], [4.976, 6.683, 5.408], [8.376, 6.452, 5.543], [3.412, 9.874, 4.571], [8.943, 0.58, 2.115], [1.09, 3.405, 2.75], [1.5, 9.426, 7.878], [6.145, 8.723, 3.159], [2.662, 6.644, 9.918], [4.099, 10.302, 10.171], [3.041, 4.042, 5.211], [7.058, 0.788, 9.946], [2.448, 7.005, 3.09], [0.066, 6.279, 1.327], [3.644, 1.549, 7.703], [1.174, 1.395, 10.107], [6.469, 7.034, 9.059], [0.57, 2.919, 7.265], [6.014, 3.947, 6.949]]}}, "run_times": ["melt and quench on the learned potential PET-MAD-S 1.6 (with VASP's single points, to correct its pressure), 6 runs (96 to 103 atoms): 2,955 to 6,597 s each on 4 vCPUs (AMD EPYC, Intel Xeon).", "r²SCAN+rVV10 relaxation in VASP, 6 runs (96 to 103 atoms): 347 to 979 s each on 16 vCPUs (AMD EPYC, Intel Xeon).", "r²SCAN response to a field in VASP, 4 runs (96 to 103 atoms): 2,160 to 2,934 s each on 16 vCPUs (AMD EPYC).", "r²SCAN+rVV10 force constants in VASP, 4 runs (96 to 103 atoms): 561 to 659 s each on 16 vCPUs (AMD EPYC).", "r²SCAN+rVV10 elastic constants in VASP, 6 runs (96 to 103 atoms): 706 to 2,052 s each on 16 vCPUs (AMD EPYC, Intel Xeon).", "HSE06 levels in VASP, 4 runs (96 to 103 atoms): 186 to 424 s each on 16 vCPUs (AMD EPYC, Intel Xeon).", "r²SCAN optical spectrum in VASP, 4 runs (96 to 103 atoms): 902 to 1,196 s each on 16 vCPUs (AMD EPYC, Intel Xeon)."]}